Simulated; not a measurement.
{"formula": "Ru2AlP", "space_group": "Cmcm", "property": "electric field gradients and quadrupole couplings", "method": {"name": "r²SCAN", "program": "dft", "known_error": "In our tests on 74 crystals, 83 quadrupole couplings of various elements lay typically 10% from the measured ones, and within 25% four times in five, though small ones can be far off."}, "notes": ["The gradients are for atoms at rest. Vzz is the tensor's principal value of largest size. A coupling is the size of eQVzz/h, for the isotope's tabulated quadrupole moment Q (Stone, IAEA, INDC(NDS)-0833, 2021)."], "caution": "Some of these results are doubtful; see the notes after them.", "values": {"sites": {"Ru": {"Vzz_1e21_V_per_m2": -0.34, "asymmetry": 0.56, "isotope": "101Ru", "quadrupole_coupling_size_MHz": 3.73, "highest_NQR_line_MHz": 1.06}, "Al": {"Vzz_1e21_V_per_m2": -0.42, "asymmetry": 0.04, "Vzz_axis": "along a", "isotope": "27Al", "quadrupole_coupling_size_MHz": 1.49, "highest_NQR_line_MHz": 0.448}, "P": {"Vzz_1e21_V_per_m2": -2.11, "asymmetry": 0.41}}}, "structure": {"cell": {"a": 3.078, "b": 11.938, "c": 5.857}, "sites": [["Ru", "8f", 0, 0.1306, 0.003], ["Al", "4c", 0, 0.4966, 0.25], ["P", "4c", 0, 0.7165, 0.25]], "relaxed_in": "r²SCAN", "starting_structure": "a guess, made by putting other elements into another crystal's structure, and relaxing or resizing it with learned potentials"}, "ground_state": {"method": "r²SCAN", "program": "dft", "energy_above_hull_meV_per_atom": 16, "magnetic_order": "none"}, "notes_on_the_results": {"notes": ["By Löwdin's projections, Al's p orbital along the axis of Vzz holds 0.74 electrons, and the two across it 0.72 each on average. These counts move charge from anions to cations, so they compare only between sites with like neighbours, and to about 0.03 electron. In our tests an imbalance of under 0.2 electron followed the gradient poorly.", "At Ru and P, a coarser mesh of k-points may change the gradient by up to a quarter, or by 0.04 × 10²¹ V/m² where it is small."]}, "run_times": {"this_property": ["r²SCAN single point with electric field gradients, 2 runs (8 atoms): 7 s (1,764 k-points) and 18 s (3,888 k-points) on 16 vCPUs (AMD EPYC).", "r²SCAN single point (8 atoms, 1,125 k-points): 21 s on 4 vCPUs (AMD EPYC).", "Together these used 8.1 vCPU-minutes."]}}